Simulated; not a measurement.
{"formula": "RbCdCl3", "space_group": "Pnma", "property": "lattice thermal conductivity", "of": {"temperature_K": 300}, "method": {"name": "the phonons' Boltzmann equation with three-phonon, four-phonon and isotope scattering, and wave-like tunnelling between branches, on forces from r²SCAN+rVV10", "program": "The DFT code, phono3py 4.13 and FourPhonon 1.3, with our own scripts for the force constants", "known_error": "In our test of r²SCAN near 300 K on 7 crystals with such strongly damped phonons, it was typically a factor of 1.4 from the measured value, and mostly too low."}, "notes": ["The conductivity is a mean over directions, for the perfect lattice as it is at 0 K, whether or not that survives to this temperature.", "The force constants were fitted to the forces in 70 randomly displaced supercells, with Born charges found by perturbation theory with r²SCAN.", "The strongest bonds set the cubic forces' share, which says little of a loosely held atom.", "The carriers' medians are weighted by the heat that each mode carries, and that of the free path needn't be the product of the other two. These medians follow whichever modes still carry the heat, so more scattering can raise them.", "Branches are counted from the lowest at each wavevector.", "The phonons' mesh has 315 wavevectors, and a listed mode's share of the heat is that of all its equivalent wavevectors together. The modes nearest Γ also stand for the longer waves that the mesh misses, so their shares, and those of the lowest frequencies, depend on the mesh.", "Tunnelling between branches is in the conductivity, and is left out of the shares of the heat and of the medians.", "An element's sites are numbered in the order in which the structure lists them.", "Wavevectors q are in the reciprocal axes of the conventional cell.", "The remaining notes are on the crystal's structure and ground state.", "The gap of a halide in r²SCAN+rVV10 is typically 25 to 35% too narrow, by our tests."], "caution": "Some of these results are doubtful; see the notes after them.", "structure": {"cell": {"a": 8.882, "b": 4.017, "c": 14.893}, "sites": [["Rb", "4c", 0.0745, 0.25, 0.1736], ["Cd", "4c", 0.334, 0.25, 0.9434], ["Cl", "4c", 0.2125, 0.25, 0.7909], ["Cl", "4c", 0.331, 0.25, 0.5043], ["Cl", "4c", 0.4737, 0.25, 0.1012]], "relaxed_in": "r²SCAN+rVV10", "starting_structure": "a measured one from the Crystallography Open Database"}, "values": {"conductivity_W_per_m_K": 0.9, "conductivity_by_axis_W_per_m_K": {"a": 0.71, "b": 1.3, "c": 0.68}, "isotopically_pure_conductivity_W_per_m_K": 0.9, "conductivity_in_100_nm_grains_W_per_m_K": 0.77, "conductivity_by_axis_within_one_100_nm_grain_W_per_m_K": {"a": 0.61, "b": 1.1, "c": 0.56}, "frequency_below_which_heat_is_carried_in_100_nm_grains_cm-1": {"50%": 35, "90%": 90}, "percent_of_heat_by_the_lowest_three_branches_in_100_nm_grains": 52, "lattice_thermal_diffusivity_mm2_per_s": 0.6, "isochoric_heat_capacity_MJ_per_m3_K": 1.5, "heat_carriers": {"median_free_path_nm": 11, "median_speed_km_per_s": 1.6, "median_lifetime_ps": 6.5, "percent_of_heat_capacity_that_carries_half_the_heat": 1.0}, "frequency_below_which_heat_is_carried_cm-1": {"50%": 30, "90%": 84}, "percent_of_heat_by_frequency_cm-1": {"0 to 20": 29, "20 to 40": 35, "40 to 60": 17, "60 to 80": 8, "80 to 100": 5, "100 to 120": 1, "120 to 140": 1, "over 140": 4}, "percent_of_heat_by_branch": {"1": 25, "2": 17, "3": 16, "4": 5, "5": 9, "6": 3, "7 to 60": 25}, "modes_that_carry_the_most_heat": [{"branch": 3, "at": "q = (0, 1/15, 0)", "equivalent_wavevectors": 2, "frequency_cm-1": 19, "speed_km_per_s": 3.4, "lifetime_ps": 27, "percent_of_heat": 3.5}, {"branch": 3, "at": "q = (1/7, 0, 0)", "equivalent_wavevectors": 2, "frequency_cm-1": 15, "speed_km_per_s": 2.7, "lifetime_ps": 34, "percent_of_heat": 2.7}, {"branch": 1, "at": "q = (1/7, 1/15, 0)", "equivalent_wavevectors": 4, "frequency_cm-1": 12, "speed_km_per_s": 1.6, "lifetime_ps": 52, "percent_of_heat": 2.5}, {"branch": 5, "at": "q = (0, 1/15, 1/3)", "equivalent_wavevectors": 4, "frequency_cm-1": 30, "speed_km_per_s": 3.1, "lifetime_ps": 10, "percent_of_heat": 2.4}, {"branch": 5, "at": "q = (1/7, 1/15, 1/3)", "equivalent_wavevectors": 8, "frequency_cm-1": 35, "speed_km_per_s": 2.9, "lifetime_ps": 6.3, "percent_of_heat": 2.2}, {"branch": 1, "at": "q = (1/7, 1/15, 1/3)", "equivalent_wavevectors": 8, "frequency_cm-1": 17, "speed_km_per_s": 1.7, "lifetime_ps": 17, "percent_of_heat": 2.1}, {"branch": 5, "at": "q = (1/7, 0, 1/3)", "equivalent_wavevectors": 4, "frequency_cm-1": 29, "speed_km_per_s": 2.8, "lifetime_ps": 10, "percent_of_heat": 2.0}, {"branch": 3, "at": "q = (0, 0, 1/3)", "equivalent_wavevectors": 2, "frequency_cm-1": 23, "speed_km_per_s": 2.6, "lifetime_ps": 17, "percent_of_heat": 2.0}], "heat_capacity_weighted_anharmonic_linewidth_percent_of_frequency": 5.6, "cubic_forces_at_classical_thermal_displacements_percent_of_harmonic": 28, "four_phonon_percent_of_heat_carrying_phonons_scattering": 10, "tunnelling_percent_of_conductivity": 21}, "ground_state": {"method": "r²SCAN+rVV10", "program": "dft", "energy_above_hull_meV_per_atom": 0, "magnetic_order": "none"}, "notes_on_the_results": {"notes": ["The conductivity would be 9% higher without four-phonon scattering, and 1% lower in the relaxation-time approximation.", "Our own correction for the longest sound waves, which phono3py's mesh samples poorly, gives 11% of the conductivity.", "The grains' walls are taken to scatter every phonon. The conductivity in grains includes 0.19 W/(m K) of tunnelling, which was calculated again with the walls' scattering added to the modes' widths. The values by axis within one grain include tunnelling.", "Tunnelling isn't calculated again for the mean values without four-phonon scattering and with one isotope of each element, but is held at 0.19 W/(m K).", "By the fitted force constants, the lowest optical mode at Γ is 32 cm⁻¹, moving the atoms mostly along a, with 56% of its kinetic energy on Cd and 36% on Cl (16% on Cl2 and 15% on Cl3); and the lowest mode of the waves that double the cell, at q = (0, 0, 1/2), is 19 cm⁻¹, moving the atoms mostly along a, with 39% of its kinetic energy on Cd, 34% on Cl (12% on Cl2 and 12% on Cl3) and 27% on Rb. Under 40 cm⁻¹ the fit can be off by tens of cm⁻¹, and can hide a weak instability. A mode can be low because its atoms are heavy, so these shares needn't show which atom is held most loosely.", "At 300 K its phonons are strongly damped. Heat then also shifts their frequencies, which is left out, and can change the value by a third or more.", "A separate calculation of its harmonic spectrum, by frozen waves, found no imaginary mode at its own wavevectors.", "The remaining notes are on the crystal's structure and ground state.", "Learned potentials relaxed some other structures of this formula and put them higher, and DFT didn't calculate them, so one may still be lower."]}, "run_times": {"this_property": ["Drawing of randomly displaced supercells: 2 s on 4 vCPUs (AMD EPYC).", "r²SCAN+rVV10 single point, 74 runs: from 7 s (80 atoms, 1 k-point) to 30 s (100 atoms, 4 k-points) on 16 vCPUs (AMD EPYC), summing to 16 min.", "r²SCAN DFPT permittivity and Born charges with their ground state (20 atoms, 20 k-points, further k-points of its own for the field's response): 18 s on 16 vCPUs (AMD EPYC).", "phono3py and FourPhonon, phonon Boltzmann transport with three-phonon scattering and randomly sampled four-phonon processes, after a fit of force constants to given forces (20 atoms, 315 three-phonon q-points): 4.1 min on 16 vCPUs (AMD EPYC).", "Together these used 5.4 vCPU-hours."]}}